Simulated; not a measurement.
{"film": "amorphous In–Ga–Zn oxide (In:Ga:Zn = 4:1:1)", "defect": "one H in an oxygen vacancy", "method": "Plane-wave PAW DFT in VASP 6.6.1, with the potentials In_d, Ga_d_GW, Zn, O and H, at 450 eV, in a periodic amorphous cell of about 72 metal atoms, made self-consistent at the one k-point (¼, ¼, ¼). Each run begins with a rough one in PBEsol, which in a charged cell gives a BRMIX warning, as it starts from neutral atoms. Every run is a single point at a structure that r²SCAN relaxed in our DFT code, in a cell that a learned potential had quenched. A defect's structure is a minimum from a search about one site. It needn't be the lowest there, nor its charge the stable one. The cell has one defect for about 100 O, and a uniform background cancels any charge. Its O are matched to the perfect film's by the least movement, which also names any vacant site, and a distance from the defect is from the nearest of that site and its H. r²SCAN and LAK are meta-GGAs, and HSE06 is a screened hybrid. A quadrupole coupling, as NMR sees it, is C_Q = eQV_zz/h, where V_zz is the largest principal value in size of the electric field gradient at the nucleus, with the atoms at rest and no spin. η is that tensor's asymmetry, from 0 to 1, and near 1 the sign of C_Q means little. Q is 2.85783 for ²H, −25.58 for ¹⁷O, 772 for ¹¹⁵In, 107 for ⁷¹Ga and 122 for ⁶⁷Zn, in mb (Pyykkö, Mol. Phys. 116, 1328, 2018), the last good to 8%. The cores are frozen, so their polarisation is left out. The atoms described are any H, any hydroxyl's O, the nearest metal to any H on metal and, where electrons are trapped, the nearby metal or pair of metals whose spheres gain most s electrons in r²SCAN. Beside an H, those must also match the metals that hold the electrons in our DFT code. If that leaves no O or no metal, the most changed one is added, which is that within 4 Å whose 1s level the defect moves most, up or down. In, Ga and Zn count as bonded to O within 2.65, 2.35 and 2.5 Å, and to H within 2.45, 2.2 and 2.25, and H to O within 1.3.", "film's_making": "The film is modelled by 7 cubic, periodic and stoichiometric cells of 174 atoms, with no surface and no hydrogen of their own. A learned potential cooled each from a melt, at 10 K/ps from 1,900 to 700 K, at no pressure. 1 more of this film's cells was dropped for beginning to crystallise. r²SCAN relaxed the cells to zero pressure, though a cube keeps a shear stress of about 1 GPa, and aged them: it put a vacancy (neutral, and +2) or a proton at each O, or a hydride beside each metal atom, relaxed, undid that and relaxed again, and kept any form that was over 0.04 eV lower with no O–O or metal–metal bond. A wider search can still find lower ones. A sputtered or ALD film isn't made so, and its structure may differ.", "known_errors": "Against PySCF's r²SCAN with all electrons in 11 small molecules, the gradients at In, Ga and Zn were on average 10 to 12% too small with the usual potentials, and 2 to 4% with semicore ones, which free the next s and p shells. With either they were about 4% too small at O, and 3% too large at H. In four cells of amorphous InGaZnO₄, semicore potentials raised In's by 10%, Ga's by 9% and Zn's by 4%. No value here is corrected for that. In five defects' cells with the usual potentials, a cutoff of 600 eV or four k-points moved an element's in r²SCAN by under 1% on average. No larger cell was tried, and no second code has repeated a film.", "lab_check": "Against seven measured couplings of Zn, Ga and O in crystalline oxides and hydroxides, r²SCAN's median miss was 20%, which misses our bar of 15%, LAK's 20% and HSE06's 18%. r²SCAN's were 20 to 26% too small at three Ga, 43% at the one Zn, and up to 17% too large at three O. With semicore potentials, which we tried afterwards, its median miss was 18%. We found none at In or H, or in a film.", "series": "Quadrupole couplings: single H atoms in oxygen vacancies in amorphous In–Ga–Zn oxide (In:Ga:Zn = 4:1:1)", "cell": {"name": "cell 6, site 173", "atoms_with_no_defect": "In48 Ga12 Zn12 O102", "side_Å": 13.17, "film's_density_g/cm³": 6.37}, "charge": "+1", "hydrogen_is": "H on metal", "metals_about_the_vacant_site_in_the_perfect_film": "In2GaZn", "atoms_within_4_Å_of_the_defect_or_described_below,_by_their_numbers_in_this_cell,_xyz_in_Å": "the vacant site: 0.10 0.43 0.14; H 173: 0.00 0.00 0.00; Ga 51: 0.32 -0.13 -1.62; In 29: -0.95 -1.08 1.51; O 114: 1.04 1.56 -1.85; Zn 70: 2.09 0.62 1.64; O 97: -1.36 -2.29 -0.15; O 166: 0.40 0.09 2.79; In 42: -0.15 2.90 -0.92; O 100: -1.28 -0.12 -2.56; O 79: 1.71 -1.22 -2.07; O 104: 2.79 -1.01 1.08; O 96: -2.20 2.38 -0.93; O 128: -2.92 0.03 1.51; O 99: -1.58 2.35 2.31; O 126: 0.40 -2.78 1.86; O 129: 0.36 3.95 0.71; O 152: 2.35 2.32 2.32; In 23: -2.33 -2.27 -2.02; In 5: -3.31 2.14 1.04; Zn 60: -0.85 1.37 3.86", "nuclei": [{"nucleus": "²H of atom 173", "is": "an H on metal", "neighbours_(and_how_many_O_each_metal_has)": "Ga at 1.65 Å (3 O), In at 2.09 Å (5 O); nearest O at 2.64 and 2.67 Å", "C_Q_MHz": {"r²SCAN": 0.068, "LAK": 0.071, "HSE06": 0.07}, "η": {"r²SCAN": 0.17, "LAK": 0.17, "HSE06": 0.17}}, {"nucleus": "¹⁷O of atom 114", "is": "the most changed O within 4 Å", "neighbours_(and_how_many_O_each_metal_has)": "Ga at 1.86 Å (3 O), In at 2.01 Å (4 O), In at 2.15 Å (5 O)", "from_the_defect_Å": 2.48, "in_the_perfect_film": "Ga at 1.86 Å (4 O), In at 2.04 Å (5 O), In at 2.08 Å (5 O)", "moved_from_there_Å": 0.19, "in_the_perfect_film_in_r²SCAN": {"C_Q_MHz": 5.56, "η": 0.44}, "C_Q_MHz": {"r²SCAN": 5.6, "LAK": 5.23, "HSE06": 5.84}, "η": {"r²SCAN": 0.45, "LAK": 0.46, "HSE06": 0.45}}, {"nucleus": "⁷¹Ga of atom 51", "is": "the nearest metal to an H on metal", "neighbours": "O at 1.82, 1.86 and 1.86 Å; H at 1.65 Å; nearest metal In at 3.14 Å", "from_the_defect_Å": 1.65, "in_the_perfect_film": "O at 1.82, 1.86, 1.89 and 1.89 Å; nearest metal In at 2.91 Å", "moved_from_there_Å": 0.09, "in_the_perfect_film_in_r²SCAN": {"C_Q_MHz": -11.8, "η": 0.81}, "C_Q_MHz": {"r²SCAN": -11.3, "LAK": -11.4, "HSE06": -12.0}, "η": {"r²SCAN": 0.65, "LAK": 0.67, "HSE06": 0.62}}], "other_atoms_within_4_Å": {"columns": "the atom (and its neighbours), its distance from the defect in Å, C_Q in MHz in the perfect film in r²SCAN, the same here in r²SCAN, LAK and HSE06, and η here in r²SCAN", "rows": ["In 29 (5 O and 1 H, was 6 O) 2.09 -121 -167 -166 -177 0.99", "Zn 70 (3 O, was 4 O) 2.50 23.8 -46.0 46.0 -48.7 0.98", "O 97 (In3) 2.67 4.90 5.29 4.83 5.61 0.30", "O 166 (InGaZn2) 2.69 -3.22 -3.59 -3.42 -3.77 0.72", "In 42 (4 O, was 5 O) 2.69 279 278 275 295 0.73", "O 100 (In3Ga) 2.87 -5.51 -5.60 -5.37 -5.78 0.56", "O 79 (InGa2) 2.95 5.87 5.97 5.65 6.14 0.61", "O 104 (InZn2) 3.16 5.11 4.67 4.29 4.88 0.46", "O 96 (In4) 3.19 1.86 1.99 1.84 2.09 0.45", "O 128 (In3Ga) 3.29 2.67 2.84 2.79 2.91 0.07", "O 99 (InGaZn) 3.35 5.77 5.83 5.40 6.07 0.35", "O 126 (In2GaZn) 3.36 -1.84 -1.62 -1.58 -1.67 0.92", "O 129 (InGaZn) 3.58 4.26 4.84 4.49 5.04 0.69", "O 152 (InZn2) 3.66 5.21 5.22 4.91 5.40 0.28", "In 23 (6 O) 3.83 190 180 179 188 0.66", "In 5 (6 O) 3.92 73 -84 -83 -89 0.83", "Zn 60 (5 O, was 4 O) 3.95 16.5 15.5 15.9 15.7 0.48"]}, "run_times": ["r²SCAN ground state, with core levels and field gradients, in VASP, 2 runs (174 atoms): 588 to 996 s each on 16 vCPUs (AMD EPYC).", "LAK ground state, with core levels and field gradients, in VASP (174 atoms): 1,030 s on 16 vCPUs (Intel Xeon).", "HSE06 ground state, with core levels and field gradients, in VASP (174 atoms): 3,519 s on 16 vCPUs (AMD EPYC)."]}